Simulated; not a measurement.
{"formula": "LaAlO3", "space_group": "R-3c", "property": "a dopant's or impurity's charge states, levels and formation energy", "of": {"defect": "Cl on O's site"}, "series": ["Guests on O's site in LaAlO3 (R-3c)", "Cl on O's site in different crystals"], "results": {"r²SCAN": {"method": {"name": "r²SCAN supercell at one k-point, searched from several starting structures in PBEsol, corrected for its size, and set against HSE06's band edges, with the energies of the states that are stable or nearly so from a larger supercell of 200 atoms", "program": "VASP 6.6.1 for the supercells and the alignment of the band edges, and our DFT code for the host's permittivities, gap in HSE06 and competing phases, with our own scripts for the search, the relaxations and the size correction", "known_error": "As it's run here, 16 levels of single donors were 0.12 eV from measured ones on average, or 39% of their mean depth. It gave no value for 4 more, which may be the harder ones. The tests of the method as it's run here weren't blind: the calculation, and our rules for which values count, were refined after results on those cases had been seen, though nothing was fitted to them. With earlier builds and no larger supercell, a blind test missed our pass mark on 20 donors, whose depths were 0.15 eV from measured ones on average (75% of the mean depth). Formation energies were checked only for 8 interstitial 3d metals in Si, and were 0.43 eV (16%) from measured ones on average, and mostly too low.", "formation_energies": "They are VASP's, all lowered by 0.12 eV, which is our DFT code's difference from it on single points at a charge of +1, each with its own elements. That is because VASP's PAW files here are lighter."}, "values": {"host_band_gap_in_HSE06_eV": 5.32, "stable_charges": [1, 0], "further_charges_may_be_stable": true, "transition_levels": [{"charges": "+1/0", "rests_on": "a hydrogen-like model with r²SCAN's band mass", "above_valence_band_eV": 5.3, "below_conduction_band_eV": 0.01, "kind": "shallow donor"}], "formation_energy_with_fermi_level_at_valence_band_top_eV": {"+1": -0.31, "0": 4.99}, "formation_energy_with_fermi_level_in_mid_gap_eV": 2.35, "growth_for_these_energies": {"favours_the_defect": "most", "chemical_potentials_from_elements_at_0_K_eV": {"Cl": -3.44, "O": -5.45}, "in_equilibrium_with": ["solid LaAl₃ from the Materials Project", "solid Al₂O₃ from the Materials Project", "solid LaOCl from the Materials Project"]}}, "bader_charges": {"method": "Bader's partition of r²SCAN's density in our DFT code, on VASP's structures and spins, in units of e. They are usually much smaller than formal charges.", "by_the_cell's_charge": {"+1": {"guest": -0.84, "atom_that_it_replaces": -1.58, "nearest_neighbours": [{"element": "La", "count": 4, "mean_charge": 2.14, "in_the_perfect_crystal": 2.15}, {"element": "Al", "count": 2, "mean_charge": 2.59, "in_the_perfect_crystal": 2.6}]}}}, "second_code": {"method": "Our DFT code repeated the stable states in r²SCAN as single points on VASP's structures and spins, with its own PAW files and its own energies of the elements. It then searched each for a lower electronic state, with the spin free and the atoms held. The structures, the band edges, any change in a larger supercell and any hydrogen-like estimate are taken from the first calculation, so those aren't checked.", "formation_energy_from_the_elements_in_mid_gap": {"VASP_eV": 4.48, "dft_eV": 4.35, "difference_as_percent": -2.8}, "search_by_charge": {"+1": "It found no state more than 0.05 eV lower."}}}, "HSE06": {"method": {"name": "HSE06 supercell at one k-point, with the atoms relaxed from where r²SCAN left them after a search in PBEsol, and corrected for its size, with r²SCAN's changes of energy in a larger supercell of 200 atoms", "program": "Our DFT code, after the semilocal runs in VASP 6.6.1, with our own scripts for the search, the relaxations and the size correction", "known_error": "As it's run here, 19 levels of single donors were 0.10 eV from measured ones on average, or 32% of their mean depth. It gave no value for 1 more, which may be the harder ones. The tests of the method as it's run here weren't blind: the calculation, and our rules for which values count, were refined after results on those cases had been seen, though nothing was fitted to them. With an earlier build of VASP, no larger supercell and the atoms held, a blind test missed our pass mark on 20 donors, whose depths were 0.13 eV from measured ones on average (59% of the mean depth)."}, "values": {"host_band_gap_eV": 5.48, "stable_charges": [1, 0], "further_charges_may_be_stable": true, "transition_levels": [{"charges": "+1/0", "rests_on": "a hydrogen-like model with r²SCAN's band mass", "above_valence_band_eV": 5.46, "below_conduction_band_eV": 0.01, "kind": "shallow donor"}]}}, "DD-RSH-CAM": {"method": {"name": "DD-RSH-CAM supercell at one k-point, with the atoms relaxed from where r²SCAN left them after a search in PBEsol, and corrected for its size, with r²SCAN's changes of energy in a larger supercell of 200 atoms", "program": "Our DFT code, after the semilocal runs in VASP 6.6.1, with our own scripts for the search, the relaxations and the size correction", "known_error": "As it's run here, 20 levels of single donors were 0.15 eV from measured ones on average, or 50% of their mean depth, and mostly too deep. The tests of the method as it's run here weren't blind: the calculation, and our rules for which values count, were refined after results on those cases had been seen, though nothing was fitted to them. With an earlier build of VASP, no larger supercell and the atoms held, a blind test missed our pass mark on 17 donors, whose depths were 0.19 eV from measured ones on average (79% of the mean depth)."}, "values": {"host_band_gap_eV": 6.42, "stable_charges": [1, 0], "further_charges_may_be_stable": true, "transition_levels": [{"charges": "+1/0", "rests_on": "a hydrogen-like model with r²SCAN's band mass", "above_valence_band_eV": 6.4, "below_conduction_band_eV": 0.01, "kind": "shallow donor"}]}}}, "agreement": "The functionals r²SCAN, HSE06 and DD-RSH-CAM agree that this defect can turn positive (a donor level), and that it is stable at a charge of +1 and 0. A level counts here however deep it is, and needn't dope the crystal. Further charges may be stable in each. The one level that can be compared is (+1/0): r²SCAN, HSE06 and DD-RSH-CAM make it shallow by the same hydrogen-like model, and differ by under 1% of the gap. These results aren't independent: the hybrids start from r²SCAN's structures and spins, or from each other's, and try no other charge, and r²SCAN takes HSE06's band edges.", "formation_energy_from_the_elements_in_mid_gap": {"about": "The guest comes from its element at 0 K, and any atom that it replaces returns to its own, so no compound limits their chemical potentials. The Fermi level is in the middle of HSE06's gap, and each method has its own lowest charge there. The elements have r²SCAN's structures and magnetic orders in each method, but for weak moments and moves worth under 0.05 eV, and any change that r²SCAN found in a larger supercell is added in each. Unless it's noted otherwise, the r²SCAN and rev-vdW-DF2 values are VASP's, shifted by our DFT code's difference from it on single points in r²SCAN. The HSE06 value comes from the same code and supercells as its levels, with no dispersion forces. The rev-vdW-DF2 value comes from single points in VASP on r²SCAN's structures and spins, at each charge within 0.5 eV of the lowest in r²SCAN. HSE06's and rev-vdW-DF2's formation energies haven't been checked against measurements.", "r²SCAN": {"program": "VASP, shifted towards our DFT code", "charge": 1, "energy_eV": 4.35}, "HSE06": {"program": "our DFT code", "charge": 1, "energy_eV": 4.26, "by_charge_with_fermi_level_at_valence_band_top_eV": {"+1": 1.53}}, "rev-vdW-DF2": {"program": "VASP, shifted towards our DFT code", "charge": 1, "energy_eV": 4.35}, "agreement": {"on_the_sign": "they agree", "spread_eV": 0.09, "spread_as_percent_of_the_mean_size": 2}}, "explaining_quantities": {"about": "These are for the first supercell, and the charges that came out stable, except those whose energy is only an estimate. Each functional relaxes from the last one's structure, and stops once it's predicted to gain under 8 meV more (16 in r²SCAN, after its first step), so distances may be a few hundredths of an Å off its own minimum, or still the last one's. One k-point can split bonds that should be equal, by as much as 6% for a soft centre in a narrow gap, and so a splitting of that size doesn't show a real distortion. A guest's move off its site may be false too. Orbitals are Kohn–Sham ones at the supercell's one k-point, which misses the band edges, and count from that functional's own valence-band top with no correction for the cell's charge, so they aren't transition levels. The nearest atoms needn't all be bonded.", "host_band_edges_on_r²SCAN's_structure_with_the_mean_potentials_aligned": {"r²SCAN": {"valence_band_top_eV": 0.0, "conduction_band_bottom_eV": 4.39}, "HSE06": {"valence_band_top_eV": -0.78, "conduction_band_bottom_eV": 4.54}}, "host_static_permittivity_in_r²SCAN_principal_values": [26.1, 26.1, 29.2], "r²SCAN": {"moments_and_shares": "within VASP's atomic spheres", "nearest_atoms_of_the_replaced_atom_Å": {"Al": [1.9, 1.9]}, "by_charge": {"+1": {"nearest_atoms_Å": {"Al": [2.21, 2.21], "La": [2.69], "O": [2.76, 2.76, 2.76, 2.76]}, "guest_off_its_site_Å": 0.13, "largest_move_of_a_host_atom_Å": 0.3, "the_cell's_moment_μB": 0, "highest_filled_orbital": {"eV": -0.1, "percent_on_the_guest": 4}, "lowest_empty_orbital": {"eV": 4.69, "percent_on_the_guest": 0}}}}, "HSE06": {"moments_and_shares": "Hirshfeld's and Voronoi's, in our DFT code", "nearest_atoms_of_the_replaced_atom_Å": {"Al": [1.9, 1.91]}, "by_charge": {"+1": {"nearest_atoms_Å": {"Al": [2.22, 2.22], "La": [2.68], "O": [2.75, 2.76, 2.76, 2.76]}, "guest_off_its_site_Å": 0.12, "largest_move_of_a_host_atom_Å": 0.31, "the_cell's_moment_μB": 0, "highest_filled_orbital": {"eV": -0.1, "percent_on_the_guest": 4}, "lowest_empty_orbital": {"eV": 5.78, "percent_on_the_guest": 1}}}}, "DD-RSH-CAM": {"moments_and_shares": "Hirshfeld's and Voronoi's, in our DFT code", "nearest_atoms_of_the_replaced_atom_Å": {"Al": [1.9, 1.91]}, "by_charge": {"+1": {"nearest_atoms_Å": {"Al": [2.22, 2.22], "La": [2.69], "O": [2.76, 2.76, 2.77, 2.77, 2.77]}, "guest_off_its_site_Å": 0.12, "largest_move_of_a_host_atom_Å": 0.31, "the_cell's_moment_μB": 0, "highest_filled_orbital": {"eV": -0.09, "percent_on_the_guest": 5}, "lowest_empty_orbital": {"eV": 6.82, "percent_on_the_guest": 1}}}}}, "structure": {"host": {"relaxed_in": "r²SCAN", "relaxed_by": "our DFT code", "cell": {"a": 5.369, "c": 13.111}, "sites": [["La", "6a", 0, 0, 0.25], ["Al", "6b", 0, 0, 0], ["O", "18e", 0.47, 0, 0.25]], "starting_structure": "a measured one from the Crystallography Open Database"}, "defect_in_r²SCAN": {"supercell_vectors_Å": [[-5.369, 3.1, 8.74], [-5.369, -3.1, -8.74], [0.0, -6.199, 8.74]], "the_16_nearest_atoms_from_the_guest_by_charge_Å": {"+1": [["Al", 0.32, -1.78, -1.27], ["Al", 0.32, 1.8, 1.25], ["La", -2.69, 0.01, -0.01], ["O", 1.64, -0.7, -2.11], ["O", 1.63, 0.73, 2.1], ["O", 1.59, -2.25, 0.05], ["O", 1.59, 2.26, -0.07], ["O", -1.01, -1.01, -2.37], ["O", -1.01, 1.04, 2.36], ["O", -1.05, -2.55, -0.21], ["O", -1.05, 2.56, 0.19], ["La", 0.33, -1.63, 2.29], ["La", 0.33, 1.63, -2.3], ["La", 3.01, 0.01, -0.01], ["O", -2.13, -1.46, 2.06], ["O", -2.13, 1.48, -2.09]]}}}, "notes": {"on all the methods": ["Charges from +1 to −1 were calculated, in a supercell of 80 atoms whose images lie 10.7 Å apart. There, at one mean-value k-point, away from Γ, VASP relaxed 22 defect structures with PBEsol, and then, with r²SCAN, the best at each charge that the defect held. A relaxation stops, often at its first step in the second functional, once it is predicted to gain under 4 meV more in the first or 8 meV in the second (16 after its first step), and that gain is counted. One that runs out of steps may have up to 50 meV left. The size correction (after Kumagai and Oba) uses a static permittivity of 26 to 29 by axis. Of the structures in PBEsol, 12 began from random distortions, at a charge of +1. Where PBEsol left other forms near the best there, the lowest few were relaxed in r²SCAN too. That stage found no clearly lower state that is counted.", "Much of the conduction-band bottom lies on La, whose 4f levels r²SCAN misplaces, so the defect's levels are less sure than usual. At a charge of −1 the extra electrons spread widely from each of the search's usual starting structures that settled in PBEsol, whose conduction band lies too low. So three distorted starting structures were relaxed again at a k-point where that band lies 0.26 eV higher. None gave a settled structure with those electrons localised in the gap. A DX centre isn't ruled out.", "Only the nearest neighbours are listed, so longer bonds may be left out.", "Every value leaves out spin–orbit coupling, which in r²SCAN hardly changes the host's gap.", "The host was relaxed with its symmetry kept. On a coarser k-mesh that both codes took, VASP's gap with the supercell's PAW files differs from our DFT code's in HSE06 by +0.005 eV (+0.1%), and in DD-RSH-CAM by +0.012 eV (+0.2%).", "DD-RSH-CAM's share of exact exchange comes from the electronic permittivity in r²SCAN, and wasn't made self-consistent. Fitted to the screening in the random-phase approximation on r²SCAN's bands, its inverse range is 1.53 Å⁻¹.", "The search can still miss a lower structure. In 91 settled defects of a random sample, twelve further random starting structures at each charge that they held lowered the least energy at some Fermi level by over 0.1 eV in 11, in r²SCAN's first supercell. The median of those falls was 0.4 eV (17% of the gap), and the largest 1.9 eV. Counting unstable charges too, 27 of 424 states fell by over 0.1 eV. This record's values include no such further random structures.", "To scale any error here, 0.1 eV is 1.9% of this crystal's gap in HSE06. The tests and other runs of ours that the methods' notes cite mostly used earlier builds of the programs."], "on r²SCAN": ["Aligned by the mean electrostatic potential, HSE06's valence-band top lies 0.78 eV below r²SCAN's, and its conduction-band bottom 0.14 eV above r²SCAN's, whose gap is 4.39 eV with the supercell's settings. Unless it is said below, a deep level stays put while those edges move, so its depth changes by that edge's shift.", "With r²SCAN, VASP also relaxed the states that are stable or nearly so in a larger supercell, of 200 atoms whose images lie 14.2 Å apart, and corrected them likewise. That changed their energies by 0.00 eV at +1. The results include those changes, while the structures are the first cell's. Any other charge takes the change of the nearest one that was repeated. Counting from the valence-band top, the first cell alone gave (+1/0) shallow, about 0.014 eV from the conduction-band bottom by a hydrogen-like model.", "The level (+1/0) is shallow: no deeper state of its electron was found by a search that began in PBEsol, and a hydrogen-like model with a calculated band mass of 0.75 free-electron masses binds it by roughly 0.014 eV.", "At a charge of +1, it has 2 Al at 2.21 Å and 4 La at 2.69 to 3.01 Å, where O had 2 Al at 1.90 Å and 4 La at 2.52 to 2.85 Å.", "Cl₂ and O₂ are taken as no richer than at 1000 K and 1 bar, and all else is at 0 K. With the Fermi level less than 0.31 eV above the valence-band top its energy is below zero, so it would form until it had pushed the Fermi level back.", "The supercell's shape and volume were held, and the strain around this Cl reaches its images, so the formation energies may be too high or too low.", "HSE06 often makes so wide a gap too narrow, by a few tenths of an eV or, in the widest, by over 2 eV, so levels may lie further from one edge or both than is given, and one just inside the true gap may be missed. The edges' error also passes into the formation energies of charged states, and of those with a shallow or localised carrier.", "The chemical potentials rest on energies at 0 K in r²SCAN, by our DFT code, of the elements, the host and any competing phases, each relaxed within its symmetry and searched for lower magnetic states in small cells. Those phases were picked from lists of known and predicted crystals by earlier calculations and learned potentials' estimates, so one may have been missed. Unmeasured cells that seem to be only the host with a little of the guest weren't counted."], "on HSE06": ["Our DFT code then relaxed the perfect cell and two of the defect's structures in HSE06, on the same lattice. The perfect cell's atoms moved by up to 0.03 Å, which gained 0.03 eV, and the defect's structures were given the same moves beforehand. The valence-band top and the gap of 5.48 eV are HSE06's by our DFT code for the crystal's own cell, whose atoms were relaxed likewise, but on a k-mesh and with its symmetry kept. That widened the gap by 0.16 eV.", "At each structure's end our DFT code searched for a lower electronic state, with the net spin free. The atoms were held in that search, so it can miss a state that is lower only once they have moved. For the states that count it found none more than 0.03 eV lower.", "With r²SCAN, VASP also relaxed the states that are stable or nearly so in a larger supercell, of 200 atoms whose images lie 14.2 Å apart, and corrected them likewise. That changed their energies by 0.00 eV at +1. HSE06 wasn't run in that cell, and its energies at those charges are given the same changes. Any other charge takes the change of the nearest one that was repeated.", "As the Fermi level rises through the gap, the defect's charge goes from +1 to 0. (+1/0) is shallow: no deeper state of its electron was found, and a hydrogen-like model with a calculated band mass of 0.75 free-electron masses binds it by roughly 0.014 eV. No negative state was found to be stable in the gap.", "Counting from the valence-band top, the study from r²SCAN's energies, in HSE06's gap of 5.32 eV on r²SCAN's structure, has (+1/0) shallow, about 0.014 eV from the conduction-band bottom by a hydrogen-like model.", "At a charge of +1, it has 2 Al at 2.22 Å and 4 La at 2.68 to 3.01 Å, where O had 2 Al at 1.91 Å and 4 La at 2.49 to 2.87 Å.", "In HSE06 some of the charge is in a band at a charge of 0, so that state is left out.", "The defect's own relaxation in HSE06 gained 0.01 eV at +1.", "These further numbers aren't settled. A state at a charge of 0 isn't counted, since some of the charge is in a band. If it is counted, then by HSE06's own states, at +1 and 0, (+1/0) lies 0.00 eV below the conduction-band bottom. The energy of so spread an electron depends on the cell. At its one k-point, the perfect crystal's lowest empty level lies 0.41 eV above the conduction-band bottom, and the electron gains up to 0.15 eV by exchange with itself.", "A shallow level's depth isn't the hybrid's own, since the model takes the mass and permittivity that the study in r²SCAN used. HSE06 often makes so wide a gap too narrow, by a few tenths of an eV or, in the widest, by over 2 eV, so levels may lie further from one edge or both than is given, and one just inside the true gap may be missed."], "on DD-RSH-CAM": ["Our DFT code then relaxed the perfect cell and two of the defect's structures in DD-RSH-CAM, on the same lattice. The perfect cell's atoms moved by up to 0.02 Å, which gained 0.02 eV, and the defect's structures were given the same moves beforehand. The valence-band top and the gap of 6.42 eV are DD-RSH-CAM's by our DFT code for the crystal's own cell, whose atoms were relaxed likewise, but on a k-mesh and with its symmetry kept. That widened the gap by 0.10 eV. DD-RSH-CAM's share of exact exchange falls from 100% at short range to 23% at long range, which is the inverse of the crystal's electronic permittivity, and is half way between at 0.3 Å.", "At each structure's end our DFT code searched for a lower electronic state, with the net spin free. The atoms were held in that search, so it can miss a state that is lower only once they have moved. For the states that count it found none more than 0.03 eV lower.", "With r²SCAN, VASP also relaxed the states that are stable or nearly so in a larger supercell, of 200 atoms whose images lie 14.2 Å apart, and corrected them likewise. That changed their energies by 0.00 eV at +1. DD-RSH-CAM wasn't run in that cell, and its energies at those charges are given the same changes. Any other charge takes the change of the nearest one that was repeated.", "As the Fermi level rises through the gap, the defect's charge goes from +1 to 0. (+1/0) is shallow: no deeper state of its electron was found, and a hydrogen-like model with a calculated band mass of 0.75 free-electron masses binds it by roughly 0.014 eV. No negative state was found to be stable in the gap.", "Counting from the valence-band top, the study from r²SCAN's energies, in HSE06's gap of 5.3 eV, has (+1/0) shallow, about 0.014 eV from the conduction-band bottom by a hydrogen-like model.", "At a charge of +1, it has 2 Al at 2.22 Å and 4 La at 2.69 to 3.01 Å, where O had 2 Al at 1.90 Å and 4 La at 2.51 to 2.86 Å.", "In DD-RSH-CAM some of the charge is in a band at a charge of 0, so that state is left out.", "The defect's own relaxation in DD-RSH-CAM gained 0.02 eV at +1.", "These further numbers aren't settled. A state at a charge of 0 isn't counted, since some of the charge is in a band. If it is counted, then by DD-RSH-CAM's own states, at +1 and 0, (+1/0) lies 0.20 eV below the conduction-band bottom. The energy of so spread an electron depends on the cell. At its one k-point, the perfect crystal's lowest empty level lies 0.48 eV above the conduction-band bottom, and the electron gains up to 0.42 eV by exchange with itself.", "A shallow level's depth isn't the hybrid's own, since the model takes the mass and permittivity that the study in r²SCAN used. In our tests on oxides of Zn, Cd or main-group metals, DD-RSH-CAM's gap was usually wider than the measured one, in nine of them by 0.7 eV on average. So this gap may be too wide, and levels may lie nearer one edge or both than is given."]}, "run_times": ["HSE06 single point, with a search for lower states, in our DFT code (80 atoms): 240 s on 8 vCPUs (AMD EPYC).", "HSE06 relaxation, with a search for lower states, in our DFT code, 3 runs (80 atoms): 300 to 862 s each on 8 vCPUs (AMD EPYC).", "HSE06 band edges of the host in our DFT code (10 atoms): 9 s on 16 vCPUs (AMD EPYC).", "HSE06 relaxation of the host's own cell in our DFT code (10 atoms): 35 s on 8 vCPUs (Intel Xeon).", "HSE06 band edges of the host in our DFT code (10 atoms): 36 s on 8 vCPUs (Intel Xeon).", "DD-RSH-CAM single point, with a search for lower states, in our DFT code (80 atoms): 349 s on 8 vCPUs (AMD EPYC).", "DD-RSH-CAM relaxation, with a search for lower states, in our DFT code, 3 runs (80 atoms): 354 to 1,226 s each on 8 vCPUs (AMD EPYC).", "DD-RSH-CAM band edges of the host in our DFT code (10 atoms): 19 s on 16 vCPUs (AMD EPYC).", "DD-RSH-CAM relaxation of the host's own cell in our DFT code (10 atoms): 54 s on 8 vCPUs (Intel Xeon).", "DD-RSH-CAM band edges of the host in our DFT code (10 atoms): 38 s on 8 vCPUs (AMD EPYC).", "HSE06 single point of a reference in our DFT code, 2 runs (2 atoms): 6 to 10 s each on 8 vCPUs (AMD EPYC).", "r²SCAN single point, with a search for lower states, in our DFT code, 2 runs (80 atoms): 42 to 147 s each on 8 vCPUs (AMD EPYC, Intel Xeon).", "r²SCAN single point of a reference in our DFT code, 2 runs (2 atoms): 4 to 9 s each on 8 vCPUs (AMD EPYC)."]}